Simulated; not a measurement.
{"material": "amorphous SiO₂/largely crystalline HfO₂ with an oxide layer of 50% Ga and 50% Nb", "family": "dipole layers between amorphous silica and largely crystalline hafnia", "design": {"dopant": "Ga", "codopant": "Nb", "share": 50}, "added_cations_1e14_per_cm2": {"Ga": 3.63, "Nb": 3.63}, "method": "Learned potentials made this structure. NEP89 quenched the two films, and PET-MAD relaxed them, and then, with every mass set to 25 u, melted the middle of the stack at 5000 K, held it at 3200 K for 4.5 ps, cooled it to 1400 K in 9 ps and then to 100 K, and relaxed it. r²SCAN at 500 eV (PAW, Γ point, dipole correction) then relaxed it for up to 12 steps, towards 0.12 eV/Å. Atoms tagged 0 stayed where the potentials put them, and those tagged 2 moved as one body. The undoped stacks' and crystalline oxides' values were calculated beforehand in the DFT code, with the same PAW files. A threshold shift is the vacuum step of a blank, which is the same stack with a layer of HfO₂, less this stack's.", "check_against_measurements": "This method missed its check: for six elements, differences between mean shifts were 0.32 V off, where 0.25 was allowed and predicting no change gives 0.44. That supports a large change's direction, and not its size. The other quantities are unchecked. No measured shift was compared for Ga. No measured shift was compared for Nb.", "limits": "There is no silicon channel, gate metal or fixed charge, and the layer was put at the interface by hand. The potentials have no explicit long-range electrostatics. PET-MAD's energies favour large dipoles more than r²SCAN's do, so it probably exaggerates differences between layers. The slab's free faces can set its gap. The melt's height is fixed by an assumed volume for each oxide, which the added thickness mostly repeats.", "note": "This is one small glass. Its step scatters from glass to glass by 0.6 to 1.2 V, depending on the layer, so only the mean of many is a prediction. A state's shares are as the DFT code divides it among the atoms, and another division would give other shares.", "zero_of_the_shifts": "The blank only adds HfO₂ to HfO₂, which should shift nothing, yet its vacuum step lies 0.26 ± 0.05 V from that of the stack with no layer, for an unknown cause. So the zero of these shifts is unsure by about that much, and those from the blank were mostly more negative than the measured ones. This layer's mean shift is negative from the blank and positive from the stack with no layer, so the calculation doesn't show which way it moves a threshold.", "threshold_shift_of_all_cells_V": {"mean": -0.053, "standard_error": 0.07, "cells": 127, "mean_from_the_stack_with_no_layer": 0.209}, "r2SCAN": {"vacuum_step_hafnia_less_silica_eV": 1.34, "slab_gap_eV": 1.947, "highest_filled_state_shares": {"O": 0.95, "Si": 0.0, "Hf": 0.05, "Nb": 0.0, "Ga": 0.0}, "lowest_empty_state_shares": {"O": 0.34, "Si": 0.02, "Hf": 0.0, "Nb": 0.61, "Ga": 0.02}, "threshold_shift_V": -3.725, "largest_force_left_eV_per_angstrom": 0.161, "dopants": {"Ga": {"effective_coordination_number": 3.84, "oxygen_bond_angstrom": 1.843, "share_of_its_oxygens_on_Si": 0.44, "share_of_its_oxygens_on_Hf": 0.56}, "Nb": {"effective_coordination_number": 4.39, "oxygen_bond_angstrom": 1.898, "share_of_its_oxygens_on_Si": 0.33, "share_of_its_oxygens_on_Hf": 0.33}}, "Si_O_Si_bridges": 39, "oxygens_on_one_Si": 17, "O_O_bonds": 0}, "structure_from_the_learned_potentials": {"cell_angstrom": [10.5, 10.5, 29.0], "elements": "O Si Si Si O O O Si O O O Si Si O Si O Si Si Si O Si O O Si O O O Si Si O O O O O Si O O Si O O Si O O O O Si O O Si O O O O Si O Si O O O Si Si O O Si O O O O O O O O Hf O O Hf O O O O Hf O O Hf Hf O Hf O O O Hf O Hf O O O O O Hf O Hf O O O Hf O O Hf O O Hf Hf O O Hf O O O O Hf Hf O O O O Hf O Hf O O Hf O O O Hf O O O Hf O Hf O O Hf O Nb O O O Nb O O O O Ga O O O Nb Nb Ga O Ga O Ga O O O", "tags": "111000111110010001101110010110011100010110000011001010110000011100100001212122111212211222111112212121112212111121222211221111222212112222221121111111111111111111111111", "positions_angstrom": [[2.646, 3.638, 11.684], [3.631, 4.83, 11.128], [6.602, 7.118, 9.1], [1.159, 3.825, 5.886], [6.919, 7.622, 5.902], [6.469, 1.469, 6.123], [9.826, 4.378, 9.844], [8.198, 4.446, 10.174], [1.986, 0.366, 15.591], [5.445, 1.324, 9.37], [1.995, 8.851, 10.088], [8.874, 3.632, 6.212], [10.361, 4.846, 8.387], [4.382, 9.004, 16.148], [3.841, 4.795, 5.69], [1.033, 4.197, 7.473], [7.846, 0.888, 6.801], [7.077, 1.568, 9.538], [3.968, 0.85, 9.181], [4.77, 3.497, 5.291], [5.536, 5.847, 13.465], [7.523, 3.101, 9.53], [10.157, 5.052, 16.68], [8.081, 8.376, 6.786], [1.217, 0.791, 8.123], [4.424, 6.274, 14.55], [1.856, 8.238, 7.304], [0.964, 9.657, 15.158], [0.948, 10.003, 9.527], [8.982, 2.022, 6.505], [10.392, 9.069, 8.755], [4.815, 4.999, 12.218], [5.8, 7.965, 10.177], [1.087, 7.403, 12.153], [2.26, 1.358, 7.02], [3.602, 4.779, 7.289], [3.718, 9.927, 8.513], [8.598, 0.675, 16.868], [2.317, 4.683, 5.098], [8.111, 4.208, 11.78], [2.975, 2.068, 11.834], [7.567, 8.204, 8.345], [1.594, 2.268, 5.871], [10.159, 4.002, 5.26], [4.715, 6.122, 5.368], [6.066, 3.047, 6.174], [2.915, 6.222, 10.709], [3.607, 8.4, 12.078], [0.318, 7.854, 7.779], [0.245, 6.421, 8.553], [0.344, 0.177, 10.865], [8.157, 9.908, 6.244], [1.842, 1.334, 12.674], [4.162, 3.597, 8.231], [5.972, 9.824, 12.884], [2.4, 7.728, 11.271], [7.372, 3.883, 5.65], [3.384, 2.216, 7.832], [7.768, 0.681, 8.386], [3.17, 9.232, 7.137], [5.41, 7.195, 6.378], [4.154, 4.043, 9.754], [7.44, 5.802, 9.687], [0.421, 0.572, 12.468], [5.585, 6.609, 7.893], [2.811, 0.039, 6.244], [2.999, 1.26, 10.363], [9.612, 7.793, 6.658], [8.996, 4.578, 7.534], [4.389, 8.449, 6.446], [5.712, 3.369, 7.746], [4.907, 6.836, 17.274], [4.189, 0.042, 23.474], [1.752, 10.493, 18.123], [5.661, 0.044, 22.089], [3.077, 0.231, 19.801], [2.896, 8.8, 23.846], [8.181, 7.042, 21.894], [4.055, 0.977, 17.825], [7.006, 8.63, 20.382], [1.001, 1.868, 17.318], [8.184, 3.543, 21.896], [10.288, 6.895, 18.673], [4.189, 3.543, 23.476], [6.773, 5.296, 22.38], [4.12, 5.564, 19.612], [6.377, 8.685, 16.995], [5.656, 7.044, 22.087], [0.09, 1.792, 23.897], [0.089, 8.794, 23.899], [5.811, 1.689, 18.646], [4.39, 1.803, 20.136], [0.422, 4.928, 18.67], [7.246, 2.015, 13.706], [9.018, 4.866, 19.306], [2.936, 0.044, 21.888], [5.337, 8.792, 23.902], [9.472, 8.806, 19.939], [9.441, 3.543, 23.477], [6.467, 10.204, 18.375], [1.522, 5.297, 22.375], [1.848, 1.846, 20.207], [1.43, 3.004, 15.672], [2.091, 3.583, 18.147], [1.526, 1.795, 22.373], [0.405, 7.046, 22.084], [2.249, 7.448, 17.783], [6.776, 1.793, 22.382], [7.644, 1.995, 17.422], [10.158, 2.912, 18.31], [3.108, 7.356, 19.671], [8.435, 6.962, 19.807], [5.661, 3.544, 22.09], [6.815, 5.634, 20.218], [1.525, 8.796, 22.372], [0.41, 0.045, 22.083], [0.087, 5.294, 23.899], [5.334, 5.294, 23.902], [7.411, 4.862, 17.041], [3.284, 3.584, 19.772], [9.439, 7.044, 23.476], [8.187, 0.037, 21.896], [1.673, 5.237, 20.212], [7.276, 7.341, 18.201], [9.694, 6.334, 14.413], [7.983, 10.233, 19.844], [2.934, 3.546, 21.892], [9.444, 0.041, 23.476], [8.147, 5.296, 23.85], [8.15, 1.796, 23.851], [0.347, 8.824, 18.437], [2.894, 5.299, 23.846], [1.655, 8.818, 20.163], [7.092, 1.59, 20.182], [6.774, 8.794, 22.38], [2.929, 7.053, 21.89], [0.408, 3.546, 22.084], [2.897, 1.796, 23.845], [4.186, 7.045, 23.475], [5.337, 1.793, 23.902], [5.867, 5.544, 18.508], [9.3, 0.04, 18.24], [8.147, 8.793, 23.852], [3.368, 7.152, 15.993], [0.08, 9.081, 16.368], [0.491, 4.429, 15.086], [4.486, 1.86, 12.394], [9.654, 1.553, 12.624], [6.77, 5.022, 14.209], [8.075, 5.77, 15.411], [1.926, 8.342, 14.812], [5.235, 3.615, 18.429], [4.145, 8.971, 19.477], [6.316, 7.071, 12.818], [8.481, 3.611, 17.965], [8.942, 3.764, 14.953], [1.813, 5.804, 14.95], [7.659, 10.076, 16.139], [6.211, 1.071, 12.573], [8.934, 3.201, 13.169], [0.83, 7.089, 13.896], [7.293, 7.362, 15.614], [5.402, 8.289, 11.916], [0.151, 3.968, 13.186], [3.266, 10.29, 16.768], [9.903, 1.302, 16.136], [7.302, 0.995, 11.024], [0.3, 9.975, 13.668]]}, "structure_after_r2SCAN": {"cell_angstrom": [10.5, 10.5, 29.0], "elements": "O Si Si Si O O O Si O O O Si Si O Si O Si Si Si O Si O O Si O O O Si Si O O O O O Si O O Si O O Si O O O O Si O O Si O O O O Si O Si O O O Si Si O O Si O O O O O O O O Hf O O Hf O O O O Hf O O Hf Hf O Hf O O O Hf O Hf O O O O O Hf O Hf O O O Hf O O Hf O O Hf Hf O O Hf O O O O Hf Hf O O O O Hf O Hf O O Hf O O O Hf O O O Hf O Hf O O Hf O Nb O O O Nb O O O O Ga O O O Nb Nb Ga O Ga O Ga O O O", "tags": "111000111110010001101110010110011100010110000011001010110000011100100001212122111212211222111112212121112212111121222211221111222212112222221121111111111111111111111111", "positions_angstrom": [[2.667, 3.679, 11.682], [3.672, 4.852, 11.125], [6.601, 7.118, 9.103], [1.159, 3.825, 5.886], [6.919, 7.622, 5.902], [6.469, 1.469, 6.123], [9.82, 4.376, 9.834], [8.184, 4.441, 10.149], [1.928, 0.425, 15.39], [5.439, 1.334, 9.318], [2.026, 8.926, 10.026], [8.874, 3.632, 6.212], [10.361, 4.846, 8.387], [4.299, 9.067, 15.92], [3.841, 4.795, 5.69], [1.033, 4.197, 7.473], [7.846, 0.888, 6.801], [7.068, 1.563, 9.547], [3.966, 0.839, 9.205], [4.77, 3.497, 5.291], [5.644, 5.802, 13.387], [7.545, 3.084, 9.481], [10.16, 5.395, 16.34], [8.081, 8.376, 6.786], [1.217, 0.791, 8.123], [4.482, 6.242, 14.401], [1.856, 8.238, 7.304], [0.879, 9.726, 15.049], [0.93, 10.04, 9.507], [8.982, 2.022, 6.505], [10.392, 9.069, 8.755], [4.916, 4.944, 12.136], [5.792, 7.983, 10.154], [1.085, 7.5, 11.99], [2.26, 1.358, 7.02], [3.602, 4.779, 7.289], [3.718, 9.927, 8.513], [8.573, 0.838, 16.685], [2.317, 4.683, 5.098], [8.018, 4.222, 11.73], [2.937, 2.096, 11.84], [7.567, 8.204, 8.345], [1.594, 2.268, 5.871], [10.159, 4.002, 5.26], [4.715, 6.122, 5.368], [6.066, 3.047, 6.174], [2.993, 6.265, 10.699], [3.636, 8.487, 12.005], [0.318, 7.854, 7.779], [0.245, 6.421, 8.553], [0.29, 0.236, 10.8], [8.157, 9.908, 6.244], [1.733, 1.411, 12.611], [4.162, 3.597, 8.231], [5.988, 9.789, 12.934], [2.443, 7.791, 11.2], [7.372, 3.883, 5.65], [3.384, 2.216, 7.832], [7.768, 0.681, 8.386], [3.17, 9.232, 7.137], [5.41, 7.195, 6.378], [4.148, 4.046, 9.74], [7.441, 5.796, 9.635], [0.316, 0.641, 12.406], [5.585, 6.609, 7.893], [2.811, 0.039, 6.244], [2.988, 1.3, 10.35], [9.612, 7.793, 6.658], [8.996, 4.578, 7.534], [4.389, 8.449, 6.446], [5.712, 3.369, 7.746], [4.974, 6.954, 16.983], [4.027, 0.148, 23.219], [1.664, 10.53, 17.898], [5.499, 0.149, 21.834], [2.977, 0.303, 19.565], [2.734, 8.906, 23.591], [8.019, 7.147, 21.64], [3.858, 1.207, 17.511], [6.781, 8.737, 20.124], [1.095, 2.04, 17.235], [8.022, 3.648, 21.641], [10.226, 7.151, 18.446], [4.027, 3.648, 23.222], [6.611, 5.401, 22.125], [4.111, 5.678, 19.44], [6.338, 8.782, 16.753], [5.494, 7.15, 21.832], [-0.072, 1.898, 23.642], [-0.073, 8.9, 23.644], [5.683, 1.818, 18.353], [4.279, 1.888, 19.866], [0.48, 5.238, 18.307], [7.177, 2.019, 13.735], [9.102, 5.082, 19.1], [2.773, 0.149, 21.633], [5.174, 8.897, 23.647], [9.288, 8.963, 19.836], [9.279, 3.648, 23.222], [6.268, 10.336, 18.082], [1.36, 5.403, 22.12], [1.714, 1.939, 19.777], [1.433, 3.125, 15.505], [2.131, 3.806, 17.891], [1.364, 1.9, 22.118], [0.243, 7.152, 21.829], [2.255, 6.93, 17.522], [6.614, 1.898, 22.127], [7.617, 2.151, 17.255], [10.205, 3.204, 17.987], [2.94, 7.352, 19.453], [8.372, 7.076, 19.598], [5.499, 3.65, 21.835], [6.786, 5.712, 19.943], [1.363, 8.901, 22.117], [0.248, 0.15, 21.828], [-0.075, 5.4, 23.644], [5.172, 5.4, 23.648], [7.457, 4.991, 16.93], [3.24, 3.713, 19.545], [9.276, 7.149, 23.221], [8.025, 0.142, 21.641], [1.613, 5.415, 19.96], [7.282, 7.533, 17.97], [9.654, 6.385, 14.085], [7.757, 10.332, 19.625], [2.771, 3.651, 21.637], [9.281, 0.146, 23.221], [7.985, 5.401, 23.595], [7.988, 1.901, 23.596], [0.119, 9.09, 18.332], [2.731, 5.405, 23.591], [1.514, 8.901, 19.923], [6.923, 1.713, 19.918], [6.612, 8.899, 22.125], [2.767, 7.158, 21.635], [0.246, 3.651, 21.829], [2.735, 1.902, 23.59], [4.024, 7.151, 23.22], [5.175, 1.898, 23.647], [5.803, 5.647, 18.27], [9.153, 0.187, 18.106], [7.985, 8.898, 23.598], [3.356, 7.164, 15.789], [-0.025, 9.157, 16.237], [0.514, 4.512, 14.843], [4.423, 1.801, 12.421], [9.535, 1.601, 12.548], [6.881, 4.989, 14.112], [8.183, 5.88, 15.315], [1.836, 8.392, 14.703], [5.14, 3.745, 18.169], [3.902, 9.015, 19.038], [6.391, 7.026, 12.69], [8.459, 3.732, 17.929], [8.99, 3.789, 14.921], [1.842, 5.845, 14.583], [7.633, 10.244, 15.941], [6.166, 1.042, 12.622], [8.817, 3.246, 13.172], [0.775, 7.186, 13.722], [7.36, 7.452, 15.395], [5.428, 8.284, 11.919], [0.053, 3.967, 13.009], [3.208, 10.351, 16.562], [9.949, 1.388, 16.043], [7.213, 0.994, 11.035], [0.203, 10.0, 13.548]]}, "run_times": ["melt and quench of 2 cells with the learned potential PET-MAD, 64 runs (168 atoms): 3,096 to 5,842 s each on 4 vCPUs (AMD EPYC, Intel Xeon).", "r²SCAN relaxation, 127 runs (168 atoms): 116 to 860 s each on 16 vCPUs (AMD EPYC, Intel Xeon).", "HSE06 single point, 4 runs (168 atoms): 423 to 811 s each on 16 vCPUs (AMD EPYC, Intel Xeon)."]}